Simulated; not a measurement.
{"formula": "CuZnF6", "space_group": "P-31c", "property": "electric field gradients and quadrupole couplings", "method": {"name": "r²SCAN", "program": "dft", "known_error": "In our tests on 74 crystals, none a known magnet or with a U, 83 quadrupole couplings lay typically 10% from the measured ones, but small ones can be far off, and in four salts with nearly degenerate d orbitals Fe's Mössbauer splittings were mostly 1.6 to 3 times too large."}, "notes": ["The gradients are for atoms at rest. Vzz is the tensor's principal value of largest size. A coupling is the size of eQVzz/h, for the isotope's tabulated quadrupole moment Q (Stone, IAEA, INDC(NDS)-0833, 2021).", "The gradients are those of the magnetic state, whose order, uneven filling of the orbitals or slight distortion can give a site a gradient or an asymmetry that the structure's symmetry forbids. Where it makes a site's atoms differ, the largest is given. An NQR line leaves out the hyperfine field of that order, which would split it.", "The remaining notes are on the crystal's structure and ground state.", "Without a U, r²SCAN can turn an insulating oxide or halide with moments into a metal.", "r²SCAN can give a metal moments that are too large, or that the real one lacks, and can choose the wrong order."], "caution": "Some of these results are doubtful; see the notes after them.", "values": {"sites": {"Cu": {"Vzz_1e21_V_per_m2": -0.09, "asymmetry": 0.0, "Vzz_axis": "along c", "isotope": "63Cu", "quadrupole_coupling_size_MHz": 0.47, "highest_NQR_line_MHz": 0.235}, "Zn": {"Vzz_1e21_V_per_m2": -1.81, "asymmetry": 0.0, "isotope": "67Zn", "quadrupole_coupling_size_MHz": 5.33, "highest_NQR_line_MHz": 1.6}, "F": {"Vzz_1e21_V_per_m2": 22.7, "asymmetry": 0.25}}}, "structure": {"cell": {"a": 4.795, "c": 8.943}, "sites": [["Cu", "2b", 0, 0, 0], ["Zn", "2c", "1/3", "2/3", 0.25], ["F", "12i", 0.0215, 0.3232, 0.1195]], "relaxed_in": "r²SCAN", "starting_structure": "a calculated one from the Alexandria database"}, "ground_state": {"method": "r²SCAN", "program": "dft", "energy_above_hull_meV_per_atom": 45, "magnetic_order": "ferromagnetic"}, "notes_on_the_results": {"notes": ["By Löwdin's projections, Cu's d orbitals hold 8.73 electrons, and dxy + dx²−y² − (dxz + dyz)/2 − dz² is +0.01, with z along the axis of Vzz. These counts move charge from anions to cations, so they compare only between sites with like neighbours, and to about 0.03 electron. A positive imbalance makes Vzz more positive, but uneven p orbitals, which aren't counted, often outweigh it.", "At Zn and F, a coarser mesh of k-points may change the gradient by up to a quarter, or by 0.04 × 10²¹ V/m² where it is small.", "The remaining notes are on the crystal's structure and ground state.", "Another structure of this formula, one from Alexandria in space group R-3, lies 11 meV per atom below the crystal.", "The Cu ions lie on a symmetry axis and, by a rough count from the net moment, may have their d level partly filled. Uniform strains that split it led to no clearly lower state, but no run started from a Jahn–Teller distortion that alternates from ion to ion. So r²SCAN could have missed a gap that needs such a distortion, or an order of the orbitals or charges."]}, "run_times": {"this_property": ["r²SCAN single point with electric field gradients, 2 runs (16 atoms, spin-polarised): 35 s (600 k-points) and 64 s (1,183 k-points) on 16 vCPUs.", "r²SCAN single point (16 atoms, 768 k-points, spin-polarised): 47 s on 16 vCPUs (AMD EPYC).", "Together these used 39 vCPU-minutes."]}}